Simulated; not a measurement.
{"material": "amorphous ZrSiO₄", "defect": "interstitial Cl", "method": "These results are calculated by density functional theory, in the hybrid HSE06 unless a key names another functional. The film is modelled by 6 periodic cells, with no surface, which were chosen from 8 for a low energy, a wide gap and few dangling bonds. First the learned potential PET-MAD-S 1.6 quenched them from the melt at about 70 K/ps, with springs to keep hot anions from pairing. r²SCAN then aged each by keeping whichever of over 100 local disturbances lowered it, and r²SCAN+rVV10 relaxed it to zero stress. Plain r²SCAN then relaxed its atoms once more. Each site is a random hollow of a cell. The film only relaxes about the defect, and isn't melted or annealed with it, so an impurity that was there during growth may be bonded otherwise. The search can move the defect by a bond or more, and to another place at each charge. Our plane-wave PAW DFT code relaxed each charge at fixed volume and spin, first in r²SCAN (500 eV) from distorted starts and from the neighbouring charges' structures, and then in HSE06 (450 eV) from the best of those, at Γ. Spin–orbit coupling and zero-point motion are left out. Charged cells have Kumagai and Oba's correction, and vertical levels that of Gake et al., both in our own code, with the film's dielectric constants from perturbation theory in r²SCAN, at Γ in one to three of its cells.", "known_error": "In our tests, mostly on vacancies, H and main-group guests in oxides and nitrides, a site's thermodynamic level in HSE06 moved by 0.05 eV in VASP at the same structures (root mean square), by 0.2 in a cell four times as large, and by 0.2 with 60% more starts, which moved a mean of six sites by 0.1. Most hardly moved, and a few by 1 eV or more. Those starts moved HSE06's vertical levels by 0.4 eV, and formation energies in both HSE06 and r²SCAN by 0.2, apart from two sites in Si₃N₄. Where we compared them, HSE06's gaps of such cells lay from about 1.5 eV under measured ones (SiO₂ and AlN) to about 1 over (Nb₂O₅), so whether a level near an edge is in a real film's gap isn't settled.", "check_against_measurements": "In HSE06, eleven vertical levels in amorphous oxides were 0.9 eV from measured absorption, photoemission and detrapping energies (root mean square), which misses our bar of 0.6, though an absorption also has the attraction that these leave out. The error in a change was 1.2 eV, against 2.1 for predicting none. HSE06's thermodynamic levels in two silicate glasses failed against redox potentials in melts: under 80% of pairs were in order, and changes were worse than predicting none. A melt compensates each charge and these cells don't, and the errors follow the defect's charge, by about 1 eV for each unit.", "definitions": "A level is the Fermi level at which two relaxed charges are equal in energy, whatever barrier lies between them. A vertical level keeps the atoms of its first charge, and has no attraction between electron and hole. Each method's edges are its own highest filled and lowest empty levels of the same cell with nothing added. They can be tail states, and they and the film's own traps can lie on the miscoordinated atoms that a fast quench leaves. U is the level at which a charge gains an electron less that at which it loses one. It is given only at sites where every carrier is on or beside the defect, so its mean needn't be the difference of the mean levels. A carrier counts as spread if under about half of it lies in a sphere of 15 atoms' volume. So small a cell can't hold a shallow, hydrogen-like state. A state with no unpaired electron is spin-restricted. Each method has its own state of each charge, which is the lowest that it found, except that one with a spread carrier has to be 0.7 eV lower to count, and one with a carrier trapped elsewhere 0.5 eV. Charges that weren't tried can be lower, as the film itself can trap further carriers. A bond is any contact within 0.45 Å of the covalent radii's sum that no third atom bridges at over 80°. Formation energies have the Fermi level at the method's own valence edge, and exchange atoms with Cl₂ molecules. They leave out what the glass itself gained, where undoing the defect shows a gain. An atom's spin or share is that in its Voronoi cell.", "charges_tried": ["+1", "0", "−1"], "site": "5 of 6", "place_angstrom": [0.28, 10.95, 7.62], "the_host_cells_atoms_by_number_of_bonds_in_r2scan": {"O": {"2": 34, "3": 36, "4": 2}, "Si": {"4": 16, "5": 2}, "Zr": {"5": 5, "6": 8, "7": 3, "8": 2}}, "structure_before_relaxing_made_from_the_r2scan_host": {"lattice_angstrom": [[11.803, -0.205, 0.02], [-0.202, 11.29, 0.054], [0.018, 0.055, 11.088]], "positions_angstrom": {"O1": [4.84, 5.66, 4.87], "O2": [3.04, 10.7, 7.77], "O3": [6.92, 8.67, 2.44], "O4": [7.75, 3.06, 1.81], "O5": [8.9, 2.7, 4.24], "O6": [6.62, 10.91, 5.34], "O7": [11.42, 4.5, 10.16], "O8": [1.6, 6.0, 0.35], "O9": [10.36, 0.57, 4.8], "O10": [9.71, 6.46, 0.41], "O11": [6.8, 9.79, 11.01], "O12": [1.65, 3.48, 7.23], "O13": [2.8, 0.0, 2.19], "O14": [5.56, 0.78, 7.35], "O15": [2.53, 6.04, 6.78], "O16": [4.6, 2.65, 2.06], "O17": [0.1, 8.46, 0.09], "O18": [9.66, 9.51, 0.78], "O19": [3.45, 1.85, 8.62], "O20": [-0.08, 5.3, 6.83], "O21": [6.94, 4.26, 6.98], "O22": [9.38, 7.53, 2.69], "O23": [0.31, 4.27, 1.89], "O24": [11.56, 6.36, 2.24], "O25": [3.39, 4.48, 8.83], "O26": [10.3, 9.24, 7.21], "O27": [2.0, 6.81, 2.85], "O28": [7.68, 6.57, 7.93], "O29": [9.44, 4.84, 2.73], "O30": [5.14, 10.77, 2.9], "O31": [6.4, 9.01, 8.49], "O32": [1.45, 2.07, 1.13], "O33": [4.17, 3.37, 6.58], "O34": [1.29, 8.64, 7.42], "O35": [7.67, 7.07, 4.68], "O36": [1.55, 6.72, 8.95], "O37": [10.91, 10.2, 9.64], "O38": [3.96, 11.21, 5.28], "O39": [0.97, 7.35, 5.25], "O40": [2.26, 9.11, 3.93], "O41": [5.67, 1.91, 4.82], "O42": [4.54, 7.78, 3.48], "O43": [0.74, 11.01, 5.52], "O44": [7.66, 1.37, 10.82], "O45": [4.85, 11.05, 9.63], "O46": [0.52, 0.98, 3.12], "O47": [11.47, 2.11, 9.38], "O48": [3.8, 9.2, 0.56], "O49": [2.64, 4.49, 2.29], "O50": [7.05, 4.51, 3.92], "O51": [8.62, 11.03, 8.54], "O52": [10.36, 7.45, 4.99], "O53": [7.32, 6.33, 1.58], "O54": [0.27, 10.95, 0.82], "O55": [6.78, 4.69, 9.61], "O56": [3.39, 8.17, 6.28], "O57": [9.96, 2.01, 0.9], "O58": [9.12, 4.36, 8.5], "O59": [11.32, 9.68, 3.53], "O60": [10.05, 2.44, 6.69], "O61": [8.86, 8.61, 9.33], "O62": [8.16, 0.5, 2.21], "O63": [6.96, 7.34, 10.33], "O64": [5.2, 5.21, 2.16], "O65": [3.73, 7.69, 8.8], "O66": [4.67, 6.9, 11.0], "O67": [8.72, 9.48, 4.32], "O68": [11.48, 2.94, 4.62], "O69": [10.67, 6.86, 8.58], "O70": [4.23, 4.42, 11.19], "O71": [2.75, 2.14, 4.15], "O72": [1.81, 4.79, 4.79], "Si73": [9.73, 9.84, 8.59], "Si74": [7.65, 4.94, 8.26], "Si75": [3.2, 3.25, 7.83], "Si76": [4.25, 0.46, 8.34], "Si77": [2.5, 7.51, 7.68], "Si78": [9.95, 6.15, 1.97], "Si79": [5.6, 0.52, 5.74], "Si80": [1.34, 0.57, 1.73], "Si81": [8.29, 3.77, 3.19], "Si82": [4.1, 4.13, 1.69], "Si83": [11.12, 9.65, 0.08], "Si84": [11.67, -0.24, 4.31], "Si85": [10.16, 2.16, 5.12], "Si86": [7.5, 7.87, 8.85], "Si87": [8.97, 7.92, 4.28], "Si88": [8.39, 1.69, 1.14], "Si89": [1.3, 5.62, 1.9], "Si90": [1.41, 4.88, 6.36], "Zr91": [2.38, 10.02, 6.02], "Zr92": [6.99, 11.2, 9.65], "Zr93": [3.08, 6.81, 4.72], "Zr94": [0.36, 8.09, 3.58], "Zr95": [11.3, 7.53, 6.87], "Zr96": [6.24, 6.6, 3.38], "Zr97": [5.0, 8.76, 10.14], "Zr98": [8.11, 8.26, 0.83], "Zr99": [10.86, 3.55, 8.13], "Zr100": [7.22, 10.44, 3.47], "Zr101": [1.23, 3.14, 3.44], "Zr102": [3.76, 9.4, 2.48], "Zr103": [5.73, 3.96, 5.52], "Zr104": [11.62, 2.78, 11.2], "Zr105": [4.21, 1.22, 3.32], "Zr106": [3.13, 5.95, 10.06], "Zr107": [11.59, 6.54, 10.23], "Zr108": [6.14, 5.48, 0.19], "Cl109": [0.28, 10.95, 7.62]}}, "gap_in_hse06_ev": 5.63, "gap_in_r2scan_ev": 4.43, "levels": [{"charges": "+1/0", "above_valence_edge_in_hse06_ev": 2.62, "below_conduction_edge_in_hse06_ev": 3.01, "above_valence_edge_in_r2scan_ev": 1.68}, {"charges": "0/−1", "above_valence_edge_in_hse06_ev": 1.99, "below_conduction_edge_in_hse06_ev": 3.64, "above_valence_edge_in_r2scan_ev": 1.17}, {"charges": "+1/−1", "above_valence_edge_in_hse06_ev": 2.31, "below_conduction_edge_in_hse06_ev": 3.32, "above_valence_edge_in_r2scan_ev": 1.42}], "vertical_levels": [{"from_charge": "0", "to_charge": "+1", "above_valence_edge_in_hse06_ev": -0.39, "below_conduction_edge_in_hse06_ev": 6.01, "notes_on_hse06": ["Here it lies within the valence band."]}, {"from_charge": "0", "to_charge": "−1", "above_valence_edge_in_hse06_ev": 4.37, "below_conduction_edge_in_hse06_ev": 1.26}, {"from_charge": "−1", "to_charge": "0", "above_valence_edge_in_hse06_ev": 0.22, "below_conduction_edge_in_hse06_ev": 5.41}], "u_by_charge_in_hse06_ev": {"0": -0.63}, "gained_by_the_glass_itself_in_hse06_ev": 0.02, "states_in_hse06": [{"charge": "+1", "unpaired_electrons": 0, "carriers": "on or beside the defect", "lowest_of_the_charges_tried_at_fermi_levels": "below 2.31 eV", "formation_energy_in_hse06_ev": -1.57, "formation_energy_in_r2scan_ev": -0.98, "correction_included_in_hse06_ev": 0.35, "bonds_of_the_added_Cl": "O at 1.67 Å", "new_bonds_between_anions": ["O47–Cl109 at 1.67 Å"], "unpaired_electrons_tried_in_either_method": [0, 2], "starts": {"HSE06": 1, "r²SCAN": 26}, "largest_force_ev_per_angstrom": 0.038, "relaxed_positions_of_atoms_that_moved_over_0.15_angstrom": {"O2": [3.41, 10.36, 8.0], "O7": [11.52, 4.38, 10.01], "O9": [10.45, 0.58, 4.97], "O10": [9.9, 6.27, 0.47], "O11": [7.12, 9.86, 11.19], "O12": [1.63, 3.43, 7.03], "O17": [0.17, 8.45, -0.16], "O18": [9.78, 9.35, 0.84], "O19": [3.31, 1.7, 8.39], "O25": [3.21, 4.32, 8.86], "O28": [7.38, 6.64, 7.95], "O31": [6.25, 8.98, 8.81], "O36": [1.49, 6.6, 8.85], "O43": [0.86, 11.01, 5.63], "O44": [7.79, 1.44, 10.91], "O45": [4.95, 11.26, 9.73], "O47": [10.94, 2.0, 9.36], "O55": [6.61, 4.7, 9.63], "O57": [10.06, 2.03, 1.02], "O58": [8.95, 4.51, 8.49], "O59": [11.35, 9.68, 3.7], "O61": [8.85, 8.61, 9.12], "O63": [7.33, 7.22, 10.47], "O65": [3.6, 7.59, 8.65], "O66": [4.76, 7.03, 10.65], "O69": [10.66, 6.71, 8.51], "O72": [1.75, 4.81, 4.64], "Si74": [7.43, 5.02, 8.28], "Si77": [2.39, 7.4, 7.56], "Si84": [11.74, -0.24, 4.45], "Si90": [1.35, 4.83, 6.21], "Zr92": [7.08, 11.2, 9.85], "Zr97": [4.46, 9.05, 9.77], "Zr99": [10.67, 3.86, 8.08], "Zr108": [6.1, 5.64, 0.17], "Cl109": [0.51, 12.95, 9.28]}}, {"charge": "0", "unpaired_electrons": 1, "carriers": "on or beside the defect", "formation_energy_in_hse06_ev": 1.05, "formation_energy_in_r2scan_ev": 0.7, "bonds_of_the_added_Cl": "Zr at 2.51 Å", "atoms_with_most_spin": [{"atom": "O47", "spin": 0.66, "from_the_added_atom_angstrom": 2.3, "bonds": "Zr at 2.08, Zr at 2.10 Å"}, {"atom": "Cl109", "spin": 0.34}], "other_minima": [{"uncorrected_energy_over_this_in_hse06_ev": 0.33, "unpaired_electrons": 1}], "unpaired_electrons_tried_in_either_method": [1], "starts": {"HSE06": 2, "r²SCAN": 18}, "largest_force_ev_per_angstrom": 0.045, "relaxed_positions_of_atoms_that_moved_over_0.15_angstrom": {"O2": [3.17, 10.72, 7.83], "O7": [11.61, 4.43, 10.05], "O10": [9.87, 6.27, 0.45], "O11": [6.74, 9.66, 11.06], "O19": [3.58, 1.95, 8.6], "O25": [3.49, 4.58, 8.77], "O28": [7.51, 6.55, 7.89], "O31": [6.3, 8.86, 8.64], "O32": [1.35, 2.06, 1.26], "O44": [7.83, 1.28, 10.96], "O45": [4.99, 11.18, 9.62], "O47": [10.4, 2.2, 9.64], "O57": [10.07, 2.0, 1.2], "O58": [9.08, 4.5, 8.43], "O61": [8.84, 8.61, 9.17], "O63": [7.35, 7.12, 10.39], "O66": [4.86, 6.98, 10.75], "Si76": [4.36, 0.56, 8.31], "Si88": [8.49, 1.65, 1.29], "Zr92": [7.12, 11.14, 9.81], "Zr97": [4.77, 8.97, 10.04], "Cl109": [0.6, 13.01, 9.4]}}, {"charge": "−1", "unpaired_electrons": 0, "lowest_of_the_charges_tried_at_fermi_levels": "above 2.31 eV", "formation_energy_in_hse06_ev": 3.04, "formation_energy_in_r2scan_ev": 1.86, "correction_included_in_hse06_ev": -0.08, "bonds_of_the_added_Cl": "Zr at 2.41 Å", "other_minima": [{"uncorrected_energy_over_this_in_hse06_ev": 0.21, "unpaired_electrons": 0}], "unpaired_electrons_tried_in_either_method": [0], "starts": {"HSE06": 2, "r²SCAN": 17}, "largest_force_ev_per_angstrom": 0.038, "relaxed_positions_of_atoms_that_moved_over_0.15_angstrom": {"O2": [3.49, 10.31, 8.13], "O4": [7.8, 3.09, 1.97], "O10": [9.85, 6.37, 0.47], "O11": [6.99, 9.8, 11.23], "O13": [2.88, 0.02, 2.06], "O17": [0.12, 8.47, -0.14], "O20": [-0.13, 5.04, 6.82], "O24": [11.61, 6.44, 2.37], "O26": [10.21, 9.63, 7.16], "O31": [6.25, 8.88, 8.75], "O32": [1.32, 2.06, 1.28], "O40": [2.33, 9.23, 3.86], "O43": [0.3, 9.95, 5.21], "O44": [7.72, 1.49, 11.01], "O45": [5.02, 11.28, 9.77], "O46": [0.66, 0.72, 3.24], "O51": [8.53, 11.22, 8.65], "O57": [10.02, 2.07, 1.05], "O59": [11.11, 9.59, 3.06], "O60": [10.12, 2.26, 6.69], "O61": [8.81, 8.73, 9.13], "O63": [7.37, 7.21, 10.46], "O65": [3.61, 7.61, 8.67], "O66": [4.81, 7.02, 10.65], "O68": [11.49, 2.8, 4.53], "O69": [10.75, 7.06, 8.38], "Si73": [9.63, 10.05, 8.59], "Si77": [2.38, 7.43, 7.58], "Si81": [8.35, 3.8, 3.32], "Si84": [11.5, -0.55, 4.11], "Si88": [8.46, 1.74, 1.31], "Zr92": [7.08, 11.23, 9.99], "Zr94": [0.44, 8.23, 3.65], "Zr95": [11.25, 8.02, 6.77], "Zr97": [4.5, 9.07, 9.73], "Zr107": [11.55, 6.56, 10.07], "Cl109": [1.23, 11.91, 6.91]}}]}